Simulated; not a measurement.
{"formula": "Rb4U3O8(AsO4)2", "space_group": "P2_1/m", "property": "effective masses", "method": {"name": "r²SCAN without spin–orbit coupling or phonons, as the bare bands' conductivity masses, averaged over each edge's carriers at 300 K", "program": "The DFT code and BoltzTraP2 26.3.1"}, "notes": ["A carrier's mass is the harmonic mean over directions.", "The distance to the next band is the least at one k-point, among the states within 0.1 eV of the edge.", "A density-of-states mass gives the effective density of states at 300 K, and can lie under the conductivity mass where a band isn't parabolic.", "Values are capped at 50 mₑ. A heavier mass is only rough, and the interpolation's noise can make it far too light.", "In reality an actinide's 5f bands are much changed by spin–orbit coupling and by correlation, which are left out, so the figures for any edge that is made of them are only a rough guide.", "Coordinates of k are in the reciprocal axes of the conventional cell.", "The remaining notes are on the crystal's structure and ground state.", "Where empty 5f levels set the gap, that in r²SCAN can be far narrower than a hybrid functional's, and we haven't tested it against measurement.", "With spin–orbit coupling a gap in r²SCAN is usually too narrow, so it needn't be nearer the real one than the gap without."], "caution": "Some of these results are doubtful; see the notes after them.", "structure": {"cell": {"a": 7.009, "b": 17.482, "c": 7.098, "beta": 90.86}, "sites": [["Rb", "2a", 0, 0, 0], ["Rb", "2e", 0.0524, 0.25, 0.9593], ["Rb", "4f", 0.1037, 0.1174, 0.4628], ["U", "2e", 0.579, 0.25, 0.284], ["U", "4f", 0.4232, 0.6433, 0.2173], ["As", "4f", 0.4003, 0.5541, 0.7134], ["O", "2e", 0.3196, 0.25, 0.2619], ["O", "2e", 0.5706, 0.25, 0.5994], ["O", "2e", 0.5997, 0.25, 0.9649], ["O", "2e", 0.8384, 0.25, 0.3083], ["O", "4f", 0.1635, 0.637, 0.2392], ["O", "4f", 0.1913, 0.516, 0.6591], ["O", "4f", 0.3185, 0.1438, 0.81], ["O", "4f", 0.3742, 0.6182, 0.8932], ["O", "4f", 0.4216, 0.5081, 0.2359], ["O", "4f", 0.477, 0.6196, 0.5515]], "relaxed_in": "r²SCAN", "starting_structure": "a measured one from the Crystallography Open Database"}, "values": {"electron_mass_mₑ": "over 50", "electron_masses_by_direction_mₑ": {"along c": 29, "along b": "over 50", "along a": "over 50"}, "electron_density_of_states_mass_mₑ": 22, "effective_density_of_conduction_states_at_300_K_per_cm3": 2.7e+21, "conduction_bottom_at": "Γ", "distance_to_the_next_conduction_band_eV": 0.0, "hole_mass_mₑ": 11, "hole_masses_by_direction_mₑ": {"along a": 4.0, "along c": "over 50", "along b": "over 50"}, "hole_density_of_states_mass_mₑ": 12, "effective_density_of_valence_states_at_300_K_per_cm3": 1.1e+21, "valence_top_at": "zone-boundary point k = (0, 0.5, 0)", "distance_to_the_next_valence_band_eV": 0.0}, "ground_state": {"method": "r²SCAN", "program": "dft", "energy_above_hull_meV_per_atom": 0, "magnetic_order": "none"}, "notes_on_the_results": {"notes": ["Electrons, whose edge lies at Γ: 28.7 mₑ along c, 2100 along b and 7100 along a, with a harmonic mean of 85. Their density-of-states mass, with all bands and valleys, is 22.5 mₑ. At the edge's own wavevector, the next band lies 0.01 eV higher. Among the states within 0.1 eV of the edge, that vertical distance falls to zero.", "The valence band comes within 0.02 eV of its top at Γ too.", "Holes, whose edge lies at the zone-boundary point k = (0, 0.5, 0): 3.96 mₑ along a, 190 along c and 210 along b, with a harmonic mean of 11.4. Their band comes within 0.02 eV of that edge at Γ, where the gap counts as direct. Their density-of-states mass, with all bands and valleys, is 12.4 mₑ. Two bands meet at the edge, to within 5 meV.", "HSE06 puts the conduction bottom at zone-boundary point k = (0, 0, 0.5), so the electrons' masses may differ from these.", "HSE06 puts the valence top at zone-boundary point k = (0, 0, 0.5), so the holes' masses may differ from these.", "The remaining notes are on the crystal's structure and ground state.", "The ground state's band edges weren't searched for again with spin–orbit coupling, so its gap with that may be too wide."], "on_the_method": {"known_error": "We have no test on bands as narrow as its electrons' and holes', whose masses depend strongly on the functional, and whose real carriers often hop as small polarons."}}, "run_times": {"this_property": ["r²SCAN single point with band energies, 6 runs (50 atoms, 12 k-points): from 18 s (bands at 1 k-point) to 4.5 min (bands at 320 k-points) on 16 vCPUs, summing to 11 min.", "BoltzTraP2, band interpolation and Boltzmann transport (50 atoms, 23 bands, 208 irreducible k-points): 5 s on 4 vCPUs (AMD EPYC).", "Together these used 2.9 vCPU-hours."]}}